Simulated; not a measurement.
{"formula": "C12H8CuN2O4", "space_group": "Cc", "property": "effective masses", "method": {"name": "r²SCAN+rVV10 without spin–orbit coupling or phonons, as the bare bands' conductivity masses, averaged over each edge's carriers at 300 K", "program": "The DFT code and BoltzTraP2 26.3.1"}, "notes": ["A carrier's mass is the harmonic mean over directions.", "The distance to the next band is the least at one k-point, among the states within 0.1 eV of the edge.", "The moments are held in their order, which a real crystal may have lost at 300 K. Another order, even of nearly the same energy, can halve or double a heavy mass.", "Values are capped at 50 mₑ. A heavier mass is only rough, and the interpolation's noise can make it far too light.", "Coordinates of k are in the reciprocal axes of the conventional cell.", "The remaining notes are on the crystal's structure and ground state.", "r²SCAN binds monovalent Cu in oxides too weakly against divalent Cu and the metal, by about 0.1 eV for each Cu atom in our test against measurement. So it makes Cu₂O unstable against CuO and Cu, though the real one is stable.", "Without a U, the gap in r²SCAN+rVV10 of a compound with moments on an open d shell can be several times too narrow.", "r²SCAN+rVV10 can choose the wrong magnetic order, or give one to a crystal that really has none."], "caution": "Some of these results are doubtful; see the notes after them.", "values": {"electron_mass_mₑ": "over 50", "electron_masses_by_direction_mₑ": {"along a": 31, "along b": "over 50", "normal to the ab plane": "over 50"}, "electron_density_of_states_mass_mₑ": 14, "effective_density_of_conduction_states_at_300_K_per_cm3": 1.3e+21, "conduction_bottom_at": "zone-boundary point k = (0.5, 0.5, 0)", "distance_to_the_next_conduction_band_of_its_spin_eV": 0.62, "hole_mass_mₑ": "over 50", "hole_masses_by_direction_mₑ": {"along a": 20, "normal to the ab plane": "over 50", "along b": "over 50"}, "hole_density_of_states_mass_mₑ": 13, "effective_density_of_valence_states_at_300_K_per_cm3": 1.2e+21, "valence_top_at": "zone-boundary point k = (0, 1, 0)", "distance_to_the_next_valence_band_of_its_spin_eV": 0.24}, "structure": {"cell": {"a": 4.871, "b": 24.579, "c": 11.019, "beta": 96.58}, "sites": [["N", "4a", 0, 0.0554, 0], ["N", "4a", 0.1854, 0.325, 0.2808], ["H", "4a", 0.0488, 0.462, 0.7097], ["H", "4a", 0.1972, 0.4994, 0.9448], ["H", "4a", 0.2291, 0.277, 0.7913], ["H", "4a", 0.2976, 0.2544, 0.0309], ["H", "4a", 0.326, 0.1058, 0.0641], ["H", "4a", 0.387, 0.4281, 0.093], ["H", "4a", 0.404, 0.1922, 0.9019], ["H", "4a", 0.4555, 0.337, 0.1533], ["Cu", "4a", 0.3368, 0.3865, 0.3859], ["C", "4a", 0.2052, 0.2651, 0.1123], ["C", "4a", 0.2339, 0.0226, 0.6633], ["C", "4a", 0.2345, 0.066, 0.0725], ["C", "4a", 0.2926, 0.3109, 0.179], ["C", "4a", 0.3552, 0.0655, 0.7514], ["C", "4a", 0.3577, 0.028, 0.1542], ["C", "4a", 0.3831, 0.4938, 0.5065], ["C", "4a", 0.3912, 0.2526, 0.7589], ["C", "4a", 0.3893, 0.3167, 0.5813], ["C", "4a", 0.4882, 0.2062, 0.8206], ["C", "4a", 0.4915, 0.4667, 0.0875], ["C", "4a", 0.5001, 0.2675, 0.6523], ["O", "4a", 0.0183, 0.1711, 0.9898], ["O", "4a", 0.1093, 0.4413, 0.2912], ["O", "4a", 0.186, 0.3408, 0.6123], ["O", "4a", 0.2056, 0.1036, 0.7779]], "relaxed_in": "r²SCAN+rVV10", "starting_structure": "a measured one from the Crystallography Open Database"}, "ground_state": {"method": "r²SCAN+rVV10", "program": "dft", "energy_above_hull_meV_per_atom": 248, "magnetic_order": "antiferromagnetic", "kind_of_order_is_decided_in_this_method": false}, "notes_on_the_results": {"notes": ["Electrons, whose edge lies at the zone-boundary point k = (0.5, 0.5, 0): 30.9 mₑ along a, 2300 along b and 4700 normal to the ab plane, with a harmonic mean of 91. Their density-of-states mass, with all bands and valleys, is 14.2 mₑ. At the edge's own wavevector, the next band of its spin lies 0.62 eV higher. Among the states within 0.1 eV of the edge, that vertical distance is no smaller.", "Holes, whose edge lies at the zone-boundary point k = (0, 1, 0): 19.9 mₑ along a, 4000 normal to the ab plane and 4800 along b, with a harmonic mean of 59. Their density-of-states mass, with all bands and valleys, is 13.2 mₑ. At the edge's own wavevector, the next band of its spin lies 0.47 eV lower. Among the states within 0.1 eV of the edge, that vertical distance falls to about 0.24 eV.", "HSE06 puts the valence top at zone-boundary point k = (0, 0, 0.5), so the holes' masses may differ from these.", "The gap of these bands, 1.86 eV, is well under HSE06's, 4.00, but HSE06 can overstate the gaps of such compounds, so either may be the nearer.", "The remaining notes are on the crystal's structure and ground state.", "The magnetic order is undecided, since the lowest states are too close to rank with confidence.", "The gap depends on the order: in r²SCAN+rVV10 and on the same k-points, another state, with a net moment of 1.0 μB per formula unit, has a gap that is 0.07 eV narrower."], "on_the_method": {"known_error": "We have no test on magnets or on bands as narrow as its electrons' and holes', whose masses depend strongly on the functional, and whose real carriers often hop as small polarons."}}, "run_times": {"this_property": ["r²SCAN+rVV10 single point with band energies, 4 runs (54 atoms, 81 k-points, spin-polarised): from 2.1 min (bands at 40 k-points) to 4.6 min (bands at 320 k-points) on 16 vCPUs (AMD EPYC), summing to 13 min.", "BoltzTraP2, band interpolation and Boltzmann transport (54 atoms, 6 bands, 55 irreducible k-points): 3 s on 4 vCPUs (Intel Xeon).", "Together these used 3.5 vCPU-hours."]}}